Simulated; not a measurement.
{"formula": "BaCr2Se4", "space_group": "Pmmn", "property": "band gap", "method": {"name": "HSE06, without phonons or spin–orbit coupling", "program": "dft", "known_error": "In our tests on 44 magnetic insulators of 3d metals, HSE06 missed the measured gap, mostly an edge of absorption, by 0.7 eV on average, and was usually too wide."}, "notes": ["HSE06 can open a false gap in a magnetic chalcogenide, pnictide or intermetallic compound of V, Cr, Fe, Co or Ni that is really a metal, or make a real gap far too wide: in one of our tests three times the measured one.", "Coordinates of k are in the reciprocal axes of the conventional cell.", "The remaining notes are on the crystal's structure and ground state.", "r²SCAN+rVV10 can choose the wrong magnetic order, or give one to a crystal that really has none."], "caution": "The crystal's structure or ground state is in some doubt; see the notes after the results.", "structure": {"origin_choice": 2, "cell": {"a": 7.454, "b": 14.934, "c": 6.47}, "sites": [["Ba", "2a", 0.25, 0.25, 0.1408], ["Ba", "2b", 0.25, 0.75, 0.4743], ["Cr", "4c", 0, 0, 0], ["Cr", "4e", 0.25, 0.0008, 0.4958], ["Se", "4e", 0.25, 0.0914, 0.8238], ["Se", "4e", 0.25, 0.5908, 0.1588], ["Se", "8g", 0.0004, 0.5924, 0.6664]], "relaxed_in": "r²SCAN+rVV10", "starting_structure": "a guess, made by putting other elements into another crystal's structure, and relaxing or resizing it with learned potentials"}, "values": {"band_gap_eV": 1.74, "gap_type": "direct", "valence_top_at": "Γ", "conduction_bottom_at": "Γ", "least_direct_gap_eV": 1.74}, "ground_state": {"method": "r²SCAN+rVV10", "program": "dft", "energy_above_hull_meV_per_atom": 0, "band_gap_eV": 1.31, "magnetic_order": "antiferromagnetic", "kind_of_order_is_decided_in_this_method": false}, "notes_on_the_results": {"notes": ["The conduction bands are as low at the zone-boundary point k = (0, 0.5, 0), to within 0.01 eV.", "The remaining notes are on the crystal's structure and ground state.", "The magnetic order is undecided, since the lowest states are too close to rank with confidence.", "The gap depends on the order: in r²SCAN+rVV10 and on the same k-points, another state, with a net moment of 6.0 μB per formula unit, has a gap that is 0.22 eV narrower."]}, "run_times": {"this_property": ["HSE06 single point with band energies (28 atoms, 18 k-points, bands at 8 k-points, spin-polarised): 2.2 min on 32 vCPUs (AMD EPYC).", "PBEsol+U single point (28 atoms, 4 k-points, spin-polarised): 19 s on 4 vCPUs (AMD EPYC).", "HSE06 single point (28 atoms, 18 k-points, spin-polarised): 67 s on 32 vCPUs (AMD EPYC).", "Together these used 1.8 vCPU-hours."]}}